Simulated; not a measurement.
{"title": "Ge₂H₅* + H* → GeH₂* + GeH₄(g), at two bonded surface atoms (Si–Ge₂H₅ and Si–H) on otherwise H-covered Si(110)", "sort": "elimination from an adsorbed fragment", "process": "epitaxy on Si from the vapour, or its doping, pretreatment or contamination", "equation": "Ge₂H₅* + H* → GeH₂* + GeH₄(g)", "surface": "H-covered Si(110): unreconstructed. Each dangling bond bears H, except at the reacting site. The site is two bonded surface atoms (Si and Si), of which the first bears Ge₂H₅ and the second H. In the equation, * marks a group on the surface.", "series": [{"series": "elimination from an adsorbed fragment, as the reaction changes (crystal: Si; face: (110); cover of the other sites: H; site: two bonded surface atoms)", "what_changes": "the reaction", "here": "Ge₂H₅* + H* → GeH₂* + GeH₄(g), at two bonded surface atoms (Si–Ge₂H₅ and Si–H)"}, {"series": "elimination from an adsorbed fragment, as the face changes (reaction: Ge₂H₅* + H* → GeH₂* + GeH₄(g); crystal: Si; cover of the other sites: H)", "what_changes": "the face", "here": "(110), at two bonded surface atoms (Si–Ge₂H₅ and Si–H)"}, {"series": "elimination from an adsorbed fragment, as the crystal changes (reaction: Ge₂H₅* + H* → GeH₂* + GeH₄(g); face: (110); cover of the other sites: H; site: two bonded surface atoms)", "what_changes": "the crystal", "here": "Si, at two bonded surface atoms (Si–Ge₂H₅ and Si–H)"}, {"series": "elimination from an adsorbed fragment, as the site's atoms change (reaction: Ge₂H₅* + H* → GeH₂* + GeH₄(g); crystal: Si; face: (110); cover of the other sites: H; site: two bonded surface atoms)", "what_changes": "the site's atoms", "here": "at two bonded surface atoms (Si–Ge₂H₅ and Si–H)"}], "method": {"slab": "The slab has 5 atomic layers, and was built at the bulk's r²SCAN+rVV10 lattice constants. Its lowest layer is held, as is the underside's ending of H. The top's reconstruction and cover were chosen, and weren't tested against others. For this record DFT relaxed all but the 24 held atoms of the slab's 90 (Ge₂Si₆₀H₂₈), in a periodic cell of 11.53 by 10.87 Å at 90° (1.25 nm²) that is 27.5 Å high. Any DFT that went into making the slab beforehand, as for its lattice constants, was done in our DFT code, another plane-wave PAW code.", "dft": "Plane-wave PAW DFT in VASP 6.6.1, with a cutoff of 500 eV, a 2×2 mesh of k-points shifted from Γ by 0.5 and 0.5 of a step, Gaussian smearing of 0.02 eV and a dipole correction. Each gas is one molecule in a box, at the same cutoff. The PAW datasets are VASP's Ge_d, H_GW and Si, whose projectors are applied in real space on slabs. Structures were converged on r²SCAN+rVV10's own forces, to 0.03 eV/Å unless a doubt says otherwise, by our optimiser, in which a learned potential only chooses the next point. Each energy is then a single point from a fresh start, with its total moment held at a whole number. Where a closed shell on a slab had orbitals that polarise easily, or a narrow gap, a start with opposed moments was tried too, and a triplet if that won, if the gap was narrow or, in r²SCAN+rVV10, if one atom had filled and empty levels close together. A molecule with a small gap was tried at other total moments. Other methods began from r²SCAN+rVV10's moments, and on a slab kept an open shell's total. The lowest state is given, and that search can miss a lower one. The values in HSE06-D3(BJ), rev-vdW-DF2 and RPBE are such single points on r²SCAN+rVV10's structures, and not those methods' own minima or saddles. RPBE has no dispersion term, so can put a state that dispersion binds, as it does a large adsorbed molecule, far too high. Short launches in RPBE start each run, seed its spins, and print the charges of r²SCAN+rVV10's orbitals, which they then hold still. Their energies and forces, of which VASP can warn, aren't used.", "search": "Paths were searched with the potential PET-MAD (PET-MAD-S 1.6, learned from r²SCAN without spin), with D3(BJ) added. From 2 choices of reacting atoms it relaxed 96 poses with the bonds half made, tried to climb from 4 of them to saddles, and drove the bonds from 10 other starts, and found 10 paths, repeats included. The choices were of these sorts: the group's GeH₃ leaves with the other site's H; the group's GeH₃ leaves with the other site's H, and its Ge atom bonds to that site. One of the lowest paths was then tried in DFT. Each saddle has a negative curvature in DFT, and was followed down on both sides. A lower path, or another reaction altogether, may exist.", "clusters": "A value “on a cluster” is the slab's in HSE06-D3(BJ), plus the named method's less HSE06-D3(BJ)'s on H14Ge2Si4, which is cut from each structure around the reacting atoms, with H on its 7 cut bonds. A gas is its own cluster. Those runs are PySCF's, all-electron and scalar-relativistic (X2C), with density fitting and no counterpoise correction. The functionals are in x2c-TZVPPall with added diffuse functions, and the VV10 and rVV10 terms are evaluated on densities that were converged without them. CCSD(T) is on restricted Hartree–Fock orbitals in x2c-TZVPPall, with a frozen core, and without the empty natural orbitals that MP2 and HSE06 hardly fill. MP2 adds those orbitals and the step to x2c-QZVPPall with diffuse functions, without extrapolating. Whatever the cluster leaves out, such as most of a molecule's binding by dispersion, stays the hybrid's. As a test of the cut, the change from r²SCAN+rVV10 to HSE06-D3(BJ) in the reaction energy differs by 0.03 eV between cluster and slab, or 2% of that value. In six other cases, ωB97M-V's values on a cluster lay a mean 0.07 eV (6%) from its values on the whole slab in our DFT code, mostly binding more, and 0.19 eV (25%) for one adsorption.", "zero_point_terms": "They are harmonic, from the vibrations of 13 atoms at and around the reacting bonds, with all the others held. Each is for r²SCAN+rVV10's own states, and needn't suit a method whose value is between others. DFT's are from central differences of 0.03 Å, which soften the turning of an X–H, so that a free H₂'s or HF's reads up to about 200i cm⁻¹. "}, "known_errors": ["This sort of step hasn't been checked against measurements. Where 17 of our saddles' energies from the gas were set against experiments, mostly for small molecules on silicon and metals, r²SCAN+rVV10 was off by 0.38 eV on average (70% of their mean size), and too low in 16. On the same structures the error was 0.30 eV (55%) in rev-vdW-DF2, 0.28 eV (51%) in RPBE. These checks, and any counts of repeated searches, are from calculations in our DFT code, another code. On our DFT code's structures for 81 cases, VASP's barriers and energies differed from that code's by a mean 0.016 eV in r²SCAN+rVV10 (1.4% of their mean size), by 0.009 eV or less in HSE06-D3(BJ) and RPBE (under 1%), and by 0.031 eV in rev-vdW-DF2 (3%). In the 38 quickest of 64 cases that were repeated whole, r²SCAN+rVV10's values differed by a median 0.013 eV (1%). But three of those searches ended with another path or site, and had values up to fourfold, or 1.5 eV, apart.", "In 94 random steps of this kind, a second search with two to four times the tries found a path more than 0.1 eV lower, or one with no barrier, in 6, where barriers averaged 1.0 eV. Six slower ones hadn't ended, and neither search can find a mechanism that wasn't among its routes.", "In our DFT code, a finer k-mesh moved barriers and reaction energies by under 0.01 eV on average (under 1%), and by 0.17 eV at most.", "Energies are electronic ones, extrapolated to no smearing, with no zero-point, thermal or entropy terms and no spin–orbit coupling. They hold for this slab and coverage, and the slab's size wasn't varied for this case."], "doubts": ["Some of these results are doubtful; see the notes after them."], "reacting_bonds": {"site_and_mechanism": "the group's GeH₃ leaves with the other site's H, and its Ge atom bonds to that site", "bonds_to_form": ["Ge85–H83", "Ge84–Si2"], "bonds_to_break": ["Ge84–Ge85", "Si2–H83"]}, "outcome": "One saddle was found on the path.", "values": [{"quantity": "barrier, for a part of the step", "definition": "The energy of the saddle less that of the surface before the step.", "eV": {"r²SCAN+rVV10": 2.75, "CCSD(T) on a cluster": 2.98, "HSE06-D3(BJ)": 2.75, "rev-vdW-DF2": 2.48, "RPBE": 2.66, "ωB97M-V on a cluster": 2.9}, "agreement": "The slab's 3 methods with dispersion span 0.27 eV, or 10% of r²SCAN+rVV10's value.", "zero_point_term_to_add_eV": {"r²SCAN+rVV10": -0.09}}, {"quantity": "reverse barrier, for a part of the step", "definition": "The energy of the saddle less that of the path's end.", "eV": {"r²SCAN+rVV10": 1.03, "CCSD(T) on a cluster": 1.2, "HSE06-D3(BJ)": 1.0, "rev-vdW-DF2": 0.86, "RPBE": 1.18, "ωB97M-V on a cluster": 1.11}, "agreement": "The slab's 3 methods with dispersion span 0.17 eV, or 17% of r²SCAN+rVV10's value.", "zero_point_term_to_add_eV": {"r²SCAN+rVV10": -0.05}}, {"quantity": "reaction energy", "definition": "The energy of the products apart less that of the surface before the step. It's negative where the step releases energy. The surface after was relaxed from this path's end, and may not be in its lowest form.", "eV": {"r²SCAN+rVV10": 1.87, "CCSD(T) on a cluster": 1.98, "HSE06-D3(BJ)": 1.98, "rev-vdW-DF2": 1.79, "RPBE": 1.4, "ωB97M-V on a cluster": 2.0}, "agreement": "The slab's 3 methods with dispersion agree on the sign, and span 0.19 eV, or 10% of r²SCAN+rVV10's value. RPBE, without dispersion, has the same sign as r²SCAN+rVV10.", "zero_point_term_to_add_eV": {"r²SCAN+rVV10": -0.05}}, {"quantity": "reaction energy before anything leaves", "definition": "The energy of the path's end less that of the surface before the step.", "eV": {"r²SCAN+rVV10": 1.71, "CCSD(T) on a cluster": 1.78, "HSE06-D3(BJ)": 1.75, "rev-vdW-DF2": 1.62, "RPBE": 1.48, "ωB97M-V on a cluster": 1.79}, "agreement": "The slab's 3 methods with dispersion agree on the sign, and span 0.13 eV, or 8% of r²SCAN+rVV10's value. RPBE, without dispersion, has the same sign as r²SCAN+rVV10.", "zero_point_term_to_add_eV": {"r²SCAN+rVV10": -0.04}}, {"quantity": "desorption energy of what leaves", "definition": "The energy of the products apart less that of the path's end. It includes the surface's relaxation afterwards, and no barrier to it was searched for.", "eV": {"r²SCAN+rVV10": 0.16, "CCSD(T) on a cluster": 0.2, "HSE06-D3(BJ)": 0.23, "rev-vdW-DF2": 0.18, "RPBE": -0.08, "ωB97M-V on a cluster": 0.21}, "agreement": "The slab's 3 methods with dispersion agree on the sign, and span 0.07 eV, or 44% of r²SCAN+rVV10's value. RPBE, without dispersion, has the opposite sign to r²SCAN+rVV10.", "zero_point_term_to_add_eV": {"r²SCAN+rVV10": -0.01}}], "notes": ["Where two minima follow each other on the path, the saddle between them wasn't located. They can differ in conformation or in bonding.", "No rate is given, since the barrier or the vibrations that were calculated don't support one.", "HSE06-D3(BJ)'s exact exchange is on VASP's coarser grid (PRECFOCK = Fast). "], "states": {"about": "All of these are r²SCAN+rVV10's, unless a key names another method. An atom's number is its place in the cell, and a bonded neighbour is any atom within about 1.3 times the sum of the covalent radii, which at a saddle can be a mere contact. Energies count from the surface before the step, with any arriving gas far away. An imaginary wavenumber is from DFT's curvature along a direction that the optimiser's model gave, so its size is roughly a lower limit. Stiff vibrations are the harmonic ones above 1300 cm⁻¹, of the atoms around the reacting bonds alone. A slab's gap and edges are those of the whole thin slab at its k-points, surface states and underside included, so they aren't the material's own. Those points omit Γ, so they can overstate even the slab's gap, and serve only to compare states. Where a molecule has no bound empty level, its LUMO is a state of its box. The dipole is the whole cell's, and is positive where its positive end is on top. Bader's charges are left out where their basins were doubtful, and on a slab with covalent bonds between like atoms, where their signs can mislead. Hirshfeld's are on another scale, and are usually several times smaller. ", "in_order": [{"state": "the surface before the step", "is": "a minimum", "energy_eV": 0.0, "lengths_Å": {"Ge85–H83": 4.07, "Ge84–Si2": 3.65, "Ge84–Ge85": 2.41, "Si2–H83": 1.5}, "stiff_vibrations_per_cm": [2098, 2122, 2127, 2140, 2142, 2147, 2151], "bonded_neighbours_Å": {"Si2": "H83 1.50, Si14 2.34, Si5 2.34, Si4 2.35", "H83": "Si2 1.50", "Ge84": "H89 1.53, H90 1.53, Si5 2.39, Ge85 2.41", "Ge85": "H87 1.53, H88 1.53, H86 1.53, Ge84 2.41"}, "hirshfeld_charges_e": {"Si2": 0.06, "H83": -0.07, "Ge84": 0.12, "Ge85": 0.18}, "gap_eV": {"r²SCAN+rVV10": 2.06, "HSE06-D3(BJ)": 2.49}, "band_edges_from_the_vacuum_eV": {"r²SCAN+rVV10": {"highest_filled": -5.32, "lowest_empty": -3.26}, "HSE06-D3(BJ)": {"highest_filled": -5.57, "lowest_empty": -3.07}}, "dipole_e_Å": -0.01}, {"state": "the path's start", "is": "a minimum", "energy_eV": 0.0, "lengths_Å": {"Ge85–H83": 3.22, "Ge84–Si2": 3.8, "Ge84–Ge85": 2.41, "Si2–H83": 1.49}}, {"state": "intermediate 1", "is": "a minimum", "energy_eV": 2.53, "lengths_Å": {"Ge85–H83": 1.63, "Ge84–Si2": 3.78, "Ge84–Ge85": 3.72, "Si2–H83": 1.73}}, {"state": "the saddle", "is": "a saddle", "energy_eV": 2.75, "lengths_Å": {"Ge85–H83": 1.61, "Ge84–Si2": 3.18, "Ge84–Ge85": 3.59, "Si2–H83": 1.89}, "angles_deg": {"Ge84–Ge85–H83": 73, "Si2–H83–Ge85": 144, "Ge85–Ge84–Si2": 59, "H83–Si2–Ge84": 83}, "stiff_vibrations_per_cm": [1687, 1934, 1996, 2084, 2168, 2180, 2206], "bonded_neighbours_Å": {"Si2": "H83 1.89, Si5 2.31, Si4 2.34, Si14 2.35", "H83": "Ge85 1.61, Si2 1.89", "Ge84": "H90 1.55, H89 1.57, Si5 2.41", "Ge85": "H86 1.52, H87 1.52, H88 1.53, H83 1.61"}, "hirshfeld_charges_e": {"Si2": 0.11, "H83": -0.06, "Ge84": -0.01, "Ge85": 0.3}, "gap_eV": {"r²SCAN+rVV10": 0.79, "HSE06-D3(BJ)": 1.17}, "dipole_e_Å": -0.06}, {"state": "the path's end", "is": "a minimum", "energy_eV": 1.71, "lengths_Å": {"Ge85–H83": 1.52, "Ge84–Si2": 2.39, "Ge84–Ge85": 4.7, "Si2–H83": 3.85}, "stiff_vibrations_per_cm": [2093, 2127, 2146, 2150, 2162, 2167, 2168], "bonded_neighbours_Å": {"Si2": "Si14 2.33, Si5 2.33, Si4 2.34, Ge84 2.39", "H83": "Ge85 1.52", "Ge84": "H89 1.53, H90 1.53, Si2 2.39, Si5 2.39", "Ge85": "H87 1.52, H86 1.52, H83 1.52, H88 1.52"}, "hirshfeld_charges_e": {"Si2": -0.02, "H83": -0.07, "Ge84": 0.15, "Ge85": 0.24}, "gap_eV": {"r²SCAN+rVV10": 1.93, "HSE06-D3(BJ)": 2.36}, "dipole_e_Å": 0.06}, {"state": "the surface after the step", "is": "a minimum", "lengths_Å": {"Ge84–Si2": 2.39}, "stiff_vibrations_per_cm": [2094, 2128, 2151], "bonded_neighbours_Å": {"Si2": "Si14 2.33, Si5 2.33, Si4 2.34, Ge84 2.39", "Ge84": "H89 1.53, H90 1.53, Si5 2.39, Si2 2.39"}, "hirshfeld_charges_e": {"Si2": -0.02, "Ge84": 0.14}, "gap_eV": {"r²SCAN+rVV10": 1.92, "HSE06-D3(BJ)": 2.35}, "band_edges_from_the_vacuum_eV": {"r²SCAN+rVV10": {"highest_filled": -5.1, "lowest_empty": -3.17}, "HSE06-D3(BJ)": {"highest_filled": -5.33, "lowest_empty": -2.97}}, "dipole_e_Å": 0.06}, {"state": "the leaving gas", "is": "a molecule of GeH₄", "lengths_Å": {"Ge85–H83": 1.52}, "stiff_vibrations_per_cm": [2157, 2172, 2173, 2176], "bonded_neighbours_Å": {"H83": "Ge85 1.52", "Ge85": "H83 1.52, H87 1.52, H88 1.52, H86 1.52"}, "hirshfeld_charges_e": {"H83": -0.06, "Ge85": 0.25}, "homo_lumo_gap_eV": {"r²SCAN+rVV10": 8.41, "HSE06-D3(BJ)": 8.65}}]}, "structures": {"about": "Positions in Å of the reacting groups and the atoms that hold them, with the vacuum along +z. The slab is periodic in its plane, so two bonded atoms may be printed a cell apart. The minima and saddles are r²SCAN+rVV10's.", "the path's start": "Si2 3.85 1.35 14.85; Si4 1.93 2.70 14.87; Si5 5.78 2.68 14.91; Si14 3.84 -0.01 12.94; H83 3.84 0.46 16.05; Ge84 5.95 3.55 17.13; Ge85 5.20 1.82 18.64; H86 5.62 2.15 20.07; H87 3.68 1.71 18.60; H88 5.79 0.47 18.24; H89 7.42 3.83 17.43; H90 5.16 4.83 17.41", "the saddle": "Si2 3.91 1.51 14.73; Si4 1.91 2.71 14.90; Si5 5.80 2.81 14.96; Si14 3.82 -0.04 12.96; H83 3.87 0.06 15.94; Ge84 5.10 3.04 17.25; Ge85 3.93 -0.35 17.49; H86 5.34 0.04 17.88; H87 2.84 0.50 18.12; H88 3.66 -1.86 17.62; H89 6.49 3.15 17.96; H90 4.56 4.49 17.37", "the path's end": "Si2 3.84 1.38 14.78; Si4 1.93 2.73 14.82; Si5 5.76 2.69 14.79; Si14 3.83 -0.10 12.99; H83 3.87 -1.06 17.76; Ge84 4.80 2.00 16.87; Ge85 3.58 -2.07 18.87; H86 4.76 -2.13 19.83; H87 2.33 -1.63 19.63; H88 3.34 -3.44 18.26; H89 5.75 1.14 17.70; H90 3.85 2.83 17.74"}, "notes_on_the_results": {"doubts": ["Ge84–Ge85 parted between the path's start and intermediate 1, where no saddle was located, so the saddles given are those of other parts of the step.", "Intermediate 1 lies 2.53 eV above the path's start. No path up to it was converged, so a higher saddle may lie there."]}, "run_times": ["relaxations with the learned potential PET-MAD and D3(BJ) (90 atoms): 22 s on 8 vCPUs (AMD EPYC).", "search for the step's paths with the learned potential PET-MAD and D3(BJ) (90 atoms): 1,466 s on 16 vCPUs (Intel Xeon).", "single points of a molecule or a capped cluster in HSE06-D3(BJ), ωB97M-V, r²SCAN+rVV10, in a triple-zeta basis, in PySCF, 5 runs (5 to 20 atoms): 19 to 171 s each on 8 vCPUs (AMD EPYC).", "CCSD(T) of a molecule or a capped cluster in a triple-zeta basis, with MP2 in a quadruple-zeta one, in PySCF, 3 runs (20 atoms): 541 to 752 s each on 16 vCPUs (AMD EPYC, Intel Xeon).", "CCSD(T) of a molecule or a capped cluster in a triple-zeta basis, with MP2 in a quadruple-zeta one, in PySCF, 2 runs (5 to 15 atoms): 13 to 187 s each on 8 vCPUs (AMD EPYC)."]}